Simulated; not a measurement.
{"formula": "Y2MgPt4Ge3", "space_group": "P-4m2", "property": "orbital make-up of the electronic states", "method": {"name": "r²SCAN, with Löwdin's projections of the states", "program": "our DFT code", "known_error": "In our tests on 61 crystals, our DFT code and VASP agreed within 0.05 eV on a centre and 1 point on a share nine times in ten, but another choice of orbitals often changes a share by 10 to 60% of itself, and typically moves a centre by 0.1 eV, or by 0.3 for an early metal's d and 0.7 for a metal's p."}, "notes": ["Our DFT code projects the states on free atoms' orbitals, made orthogonal by Löwdin's method, and our own script averages over energy, so counts and shares are approximate.", "A shell's centre is the mean energy of the middle 80% of its filled states, over all its element's atoms, and its marks are the means around their 10% and 90% points. Its count includes its share of the bonds, so a formally empty shell has one too.", "Energies are from the Fermi level, and states are counted down to −12 eV, or −17 for Y 4d, Ge 4s and Ge 4p. A shell may have gaps between its marks, so its centre is a mean and needn't be a level. Weight in a distant band can pull a mark far out, and the centre too.", "Densities of states are of both spins, and are converged to about 5%, except beside narrow peaks and in dips. Those at the Fermi level are averaged over about 0.1 eV, so beside a steep edge they take in its tail.", "The rest of the states lies in shells that aren't named, such as most elements' outer s, or in no orbital, as between the atoms. Most metals' empty p shells aren't projected on, so their neighbours' counts and shares take in part of that weight.", "The d shell of Y is wide enough to take in part of the neighbours' states, so its weight in the filled states and at the Fermi level can be too high.", "These states are calculated without spin–orbit coupling, which would split Pt 5d."], "values": {"filled_shells": {"Y 4d": {"electrons_per_atom": 2.0, "centre_eV": -2.79, "lower_mark_eV": -7.6, "upper_mark_eV": -0.3}, "Pt 5d": {"electrons_per_atom": 9.0, "centre_eV": -3.96, "lower_mark_eV": -5.8, "upper_mark_eV": -2.2}, "Ge 4s": {"electrons_per_atom": 1.4, "centre_eV": -9.51, "lower_mark_eV": -11.1, "upper_mark_eV": -3.1}, "Ge 4p": {"electrons_per_atom": 3.1, "centre_eV": -3.96, "lower_mark_eV": -6.5, "upper_mark_eV": -0.6}}, "states_at_the_fermi_level_per_eV_per_atom": 0.63, "mean_states_per_eV_per_atom_in_ranges_from_the_fermi_level": {"−1.5 to 0 eV": 0.45, "−0.3 to 0 eV": 0.54, "0 to 0.3 eV": 0.56, "0 to 1.5 eV": 0.38}, "shares_at_the_fermi_level_percent": {"Pt 5d": 37, "Ge 4p": 24, "Y 4d": 24, "Ge 4s": 2, "the rest": 13}, "states_at_the_fermi_level_per_eV_per_atom_of_its_element": {"Y 4d": 0.75, "Pt 5d": 0.58, "Ge 4s": 0.038, "Ge 4p": 0.51}}, "structure": {"cell": {"a": 4.114, "c": 10.944}, "sites": [["Y", "2g", 0, 0.5, 0.2578], ["Mg", "1a", 0, 0, 0], ["Pt", "1c", 0.5, 0.5, 0.5], ["Pt", "1d", 0, 0, 0.5], ["Pt", "2g", 0, 0.5, 0.8537], ["Ge", "1b", 0.5, 0.5, 0], ["Ge", "2g", 0, 0.5, 0.6344]], "relaxed_in": "r²SCAN", "starting_structure": "a calculated one from the Alexandria database"}, "ground_state": {"method": "r²SCAN", "program": "our DFT code", "energy_above_hull_meV_per_atom": 57, "magnetic_order": "none"}, "notes_on_the_results": {"notes": ["Within 1.5 eV of the Fermi level the density of states, per eV and atom and averaged over about 0.1 eV, is highest (0.63) at the Fermi level. It stays above half of that from −1.93 to +0.72 eV, which reaches beyond those 1.5 eV. Within 1.5 eV of the Fermi level it is lowest (0.24) at +0.90 eV."]}, "run_times": {"this_property": ["Our DFT code, r²SCAN single point with density of states (10 atoms, 324 k-points, 1,536-point k-mesh for the density of states): 35 s on 16 vCPUs (AMD EPYC)."]}}